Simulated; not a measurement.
{"formula": "PtGaTaO6", "space_group": "P4_2nm", "property": "electronic permittivity and Born charges", "method": {"name": "HSE06 perturbation theory, with the ions held, on the structure from r²SCAN", "program": "dft", "known_error": "In our tests of HSE06 on 19 crystals without moments, the electronic permittivity was typically 2% from the measured one, and at worst 35% too low."}, "notes": ["The indices and the reflectance, at normal incidence, hold well below the gap and above the vibrations, and the polarisability is by Clausius and Mossotti's relation. A single permittivity is a mean over directions, and the single index and the reflectance follow from the mean electronic permittivity. The principal indices are listed lowest first, and the birefringence is their spread.", "Tensors have x along a and y in the plane of a and b, and a Born tensor is that of the atom at its site's listed position, with a row for each direction of the field. An element's sites are numbered in the structure's order.", "The structure's stability wasn't tested in HSE06.", "The values leave out spin–orbit coupling.", "The remaining notes are on the crystal's structure and ground state.", "In our tests on compounds of Rh, Ir, Pd, Pt or Au with oxygen or a halogen, the gap in r²SCAN was typically 30 to 50% narrower than HSE06's, which may itself be too wide."], "values": {"electronic_permittivity": 5.42, "refractive_index": 2.33, "principal_refractive_indices": [2.267, 2.267, 2.443], "birefringence": 0.176, "reflectance_below_the_gap": 0.159, "electronic_polarisability_Å3_per_formula_unit": 13.9, "electronic_permittivity_tensor": [[5.14, 0, 0], [0, 5.14, 0], [0, 0, 5.97]], "born_charges_e": [{"site": "Pt", "mean": 3.42, "tensor": [[3.16, -0.89, 0], [-0.89, 3.16, 0], [0, 0, 3.94]]}, {"site": "Ga", "mean": 3.82, "tensor": [[3.69, -0.61, 0], [-0.61, 3.69, 0], [0, 0, 4.08]]}, {"site": "Ta", "mean": 7.27, "tensor": [[6.84, -0.78, 0], [-0.78, 6.84, 0], [0, 0, 8.13]]}, {"site": "O1", "mean": -2.35, "tensor": [[-2.42, -1.34, -0.19], [-1.34, -2.42, -0.19], [-0.57, -0.57, -2.21]]}, {"site": "O2", "mean": -2.53, "tensor": [[-2.55, -1.49, 0.78], [-1.49, -2.55, 0.78], [0.3, 0.3, -2.49]]}, {"site": "O3", "mean": -2.37, "tensor": [[-1.87, -0.86, 0.03], [-0.86, -1.87, 0.03], [-0.17, -0.17, -3.38]]}]}, "structure": {"cell": {"a": 4.619, "c": 9.177}, "sites": [["Pt", "2a", 0, 0, 0], ["Ga", "2a", 0, 0, 0.3332], ["Ta", "2a", 0, 0, 0.6669], ["O", "4c", 0.1928, 0.1928, 0.169], ["O", "4c", 0.1939, 0.1939, 0.5015], ["O", "4c", 0.1982, 0.1982, 0.829]], "relaxed_in": "r²SCAN", "starting_structure": "a calculated one from the Alexandria database"}, "ground_state": {"method": "r²SCAN", "program": "dft", "energy_above_hull_meV_per_atom": 27, "magnetic_order": "none"}, "run_times": {"this_property": ["HSE06 single point (18 atoms, 32 k-points): 30 s on 16 vCPUs (Intel Xeon).", "HSE06 DFPT permittivity and Born charges with their ground state (18 atoms, 32 k-points, further k-points of its own for the field's response): 2.1 min on 16 vCPUs (Intel Xeon).", "Together these used 42 vCPU-minutes."]}}